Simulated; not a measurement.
{"formula": "Y2ScN3", "space_group": "Immm", "property": "dielectric response", "method": {"name": "r²SCAN perturbation theory, at 0 K", "program": "dft", "known_error": "In our tests against measurements, in r²SCAN, electronic permittivities over 5, in transition metals' compounds, were typically 16% too high (12 crystals)."}, "notes": ["In our tests on crystals that have gaps under 1.5 eV and no Pb or Bi, the electronic permittivity was up to 40% off.", "The indices and the reflectance, at normal incidence, hold well below the gap and above the vibrations, and the polarisability is by Clausius and Mossotti's relation. A single permittivity is a mean over directions, and the single index and the reflectance follow from the mean electronic permittivity. The principal indices are listed lowest first, and the birefringence is their spread.", "Tensors have x along a and y in the plane of a and b, and a Born tensor is that of the atom at its site's listed position, with a row for each direction of the field. An element's sites are numbered in the structure's order.", "The listed frequencies are harmonic, at Γ and transverse, with each degenerate set given once, and a negative one is imaginary. Stability away from Γ wasn't calculated."], "caution": "Some of these results are doubtful; see the notes after them.", "values": {"static_permittivity": null, "electronic_permittivity": 9.92, "ionic_permittivity": null, "refractive_index": 3.15, "principal_refractive_indices": [3.129, 3.155, 3.166], "birefringence": 0.037, "reflectance_below_the_gap": 0.268, "electronic_polarisability_Å3_per_formula_unit": 14.6, "static_permittivity_tensor": null, "electronic_permittivity_tensor": [[10.0, 0, 0], [0, 9.79, 0], [0, 0, 9.95]], "born_charges_e": [{"site": "Y", "mean": 4.38, "tensor": [[4.29, 0, 0], [0, 4.31, 0], [0, 0, 4.54]]}, {"site": "Sc", "mean": 4.05, "tensor": [[4.38, 0, 0], [0, 4.01, 0], [0, 0, 3.78]]}, {"site": "N1", "mean": -4.2, "tensor": [[-4.06, 0, 0], [0, -4.37, 0], [0, 0, -4.16]]}, {"site": "N2", "mean": -4.31, "tensor": [[-4.44, 0, 0], [0, -4.13, 0], [0, 0, -4.35]]}], "infrared_active_frequencies_cm-1": [-50, 126, 196, 200, 257, 313, 444, 456, 537], "permittivity_that_each_adds": null, "other_optical_frequencies_cm-1": [167, 229, 259, 336, 450, 501], "highest_polar_longitudinal_frequency_cm-1": 599}, "structure": {"cell": {"a": 3.366, "b": 4.789, "c": 10.121}, "sites": [["Y", "4i", 0, 0, 0.3346], ["Sc", "2a", 0, 0, 0], ["N", "2d", 0.5, 0, 0.5], ["N", "4j", 0.5, 0, 0.1577]], "relaxed_in": "r²SCAN", "starting_structure": "a calculated one from the Alexandria database"}, "ground_state": {"method": "r²SCAN", "program": "dft", "energy_above_hull_meV_per_atom": 59, "magnetic_order": "none"}, "notes_on_the_results": {"notes": ["The least direct gap is only 0.94 eV in r²SCAN, whose gaps are usually too narrow, so the electronic permittivity and the figures that grow with it may be too large. In our tests r²SCAN's ε∞ was 7% above measurement in GaAs, but 29% in Cu₂O, whose band edge has d states.", "The static permittivity is too unsure to count as a result. A vibration at Γ is imaginary, at 50i cm⁻¹, so in r²SCAN the crystal would distort, unless zero-point motion or heat holds it. The ions' response holds only at a minimum. Moving the atoms along the vibration at 50i cm⁻¹ would lower the space group to Imm2. From the electrons and the real vibrations alone, the static permittivity would be 145 along a, 21.9 along b and 81.1 along c, with a mean of 82.7. That leaves out a polar vibration that came out imaginary or at zero, so a real crystal's value may be far higher for a field along that vibration's dipole.", "The lowest optical vibration's kinetic energy is 64% N and 36% Sc, and the highest one's 99% N.", "By site, the lowest vibration's kinetic energy is 56% N1 and 36% Sc.", "The structure's symmetry forbids piezoelectricity.", "The remaining notes are on the crystal's structure and ground state.", "In r²SCAN, a gap as narrow as this crystal's is often half the real one, or less."]}, "run_times": {"this_property": ["r²SCAN DFPT Γ-point phonons, permittivity and Born charges with their ground state (6 atoms, 243 k-points, 1,944-point k-mesh for the density and further k-points of its own for the field's response): 32 s on 16 vCPUs (AMD EPYC)."]}}